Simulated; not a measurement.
{"film": "amorphous InGaZnO₄ of low density (5.24 g/cm³)", "defect": "an oxygen vacancy", "method": "Plane-wave PAW DFT in VASP 6.6.1, with the potentials In_d, Ga_d_GW, Zn, O and H, at 450 eV, in a periodic amorphous cell of about 72 metal atoms, made self-consistent at the one k-point (¼, ¼, ¼). Each run begins with a rough one in PBEsol, which in a charged cell gives a BRMIX warning, as it starts from neutral atoms. Every run is a single point at a structure that r²SCAN relaxed in our DFT code, in a cell that a learned potential had quenched. A defect's structure is a minimum from a search about one site. It needn't be the lowest there, nor its charge the stable one. The cell has one defect for about 100 O, and a uniform background cancels any charge. Its O are matched to the perfect film's by the least movement, which also names any vacant site, and a distance from the defect is from the nearest of that site and its H. The O K edge is the absorption of X-rays by one O's 1s electron, in the dipole approximation, as the mean of three polarisations. The cell is made self-consistent, without spin, with a whole 1s electron or half of one taken from that O and from the cell, in the meta-GGA r²SCAN or LAK. With that density held, the empty levels are found at four special k-points. A line's energy is its level, plus the cost in total energy of the whole hole in the same functional, plus one constant for each method, which puts crystalline ZnO's highest peak at 537.6 eV, the median of seven published spectra, which span 1.1 eV. Lines are Gaussians, 1 eV wide at half height, and there are no vibrations or excitations of a second electron. Everything is for 528 to 548 eV. The edge is where the cross-section first reaches 0.25 Mb, the mean energy is weighted by it, and a peak is a maximum that stands out by 3% of the highest. An initial-state shift is the depth of r²SCAN's 1s level with no hole, less the mean in the perfect cell. For that, the levels of the half of the atoms that lie furthest from the defect are aligned with the perfect cell's. The O is the hydroxyl's, or at a vacancy the one within 4 Å whose level the vacancy changes most, up or down. It's compared with the O at the same site of the perfect film. A film's spectrum would be the mean over all its O. The initial-state shifts aren't corrected for the charged defect's periodic images or background. In, Ga and Zn count as bonded to O within 2.65, 2.35 and 2.5 Å, and to H within 2.45, 2.2 and 2.25, and H to O within 1.3.", "film's_making": "The film is modelled by 8 cubic, periodic and stoichiometric cells of 168 atoms, with no surface and no hydrogen of their own. A learned potential cooled each from a melt, at 10 K/ps from 1,900 to 700 K, in a swollen box that it then released, which left it less dense, with wider voids. r²SCAN relaxed the cells to zero pressure, though a cube keeps a shear stress of about 1 GPa, and aged them: it put a vacancy (neutral, and +2) or a proton at each O, or a hydride beside each metal atom, relaxed, undid that and relaxed again, and kept any form that was over 0.04 eV lower with no O–O or metal–metal bond. A wider search can still find lower ones. A sputtered or ALD film isn't made so, and its structure may differ.", "known_errors": "At three sites in r²SCAN with a whole hole, a 3×3×3 mesh in place of the four k-points changed the cross-section by 1% on average, and moved the edge and peaks by at most 0.1 eV, though a faint peak can come or go. No larger cell was tried, and no second code has repeated a spectrum.", "lab_check": "Six measured peaks of crystalline β-Ga₂O₃, In₂O₃ and Mg(OH)₂ were compared with our nearest ones. On the scale that we had fixed beforehand, from the highest peaks of ZnO and MgO, r²SCAN's with a whole hole were 1.0 eV off on average, or 30% of the peaks' spacing, which misses our bar of 15%. That matched different peaks of MgO, so after seeing the spectra we set the scale here on ZnO alone. On it the miss is 0.5 eV (15%) with a whole hole in either functional, which is no fresh test. Half a hole does as well on the oxides, but gives no separate first peak in the hydroxide. The heights weren't checked, and we found no measured spectrum of a film like these or of a defect.", "series": "O K edges: oxygen vacancies in amorphous InGaZnO₄ of low density (5.24 g/cm³)", "cell": {"name": "cell 8, site 141", "atoms_with_no_defect": "In24 Ga24 Zn24 O96", "side_Å": 13.34, "film's_density_g/cm³": 5.24}, "charge": "+2", "metals_about_the_vacant_site_in_the_perfect_film": "InGa2", "atoms_within_4_Å_of_the_defect_or_described_below,_by_their_numbers_in_this_cell,_xyz_in_Å": "the vacant site: 0.00 0.00 0.00; O 105: -1.01 -1.43 0.57; Ga 38: -1.86 0.28 0.40; Ga 33: 0.71 -1.92 0.90; O 127: 1.55 -0.53 1.69; O 154: -1.63 1.97 -0.31; O 79: 1.19 2.19 -1.00; In 8: 1.97 1.58 0.91; O 94: 1.53 -2.50 -0.61; O 87: -2.23 0.44 2.18; O 119: 0.47 2.32 2.10; Ga 24: -0.45 2.67 -1.64; O 163: 1.96 -0.16 -2.51; O 91: -3.06 -0.61 -0.70; Zn 70: -0.69 1.24 3.15; Ga 46: -2.59 -2.35 -0.01; O 83: 3.57 0.48 -0.11; In 18: 3.15 -1.40 -1.31; Zn 68: 2.59 1.55 -2.16; O 165: -1.31 -0.80 -3.57", "O": "atom 105", "is": "the most changed O within 4 Å", "neighbours_(and_how_many_O_each_metal_has)": "Ga at 1.82 Å (4 O), Ga at 1.91 Å (4 O), Ga at 1.92 Å (4 O)", "from_the_defect_Å": 1.84, "in_the_perfect_film": "Ga at 1.81 Å (4 O), Ga at 1.84 Å (4 O), Zn at 2.01 Å (4 O)", "moved_from_there_Å": 1.22, "initial-state_shift_in_r²SCAN_eV": 0.75, "of_which_the_change_from_the_perfect_film_eV": 0.71, "absorption_in_the_perfect_film": {"cross-section_in_Mb_at_every_0.5_eV_from_528_eV": {"r²SCAN, whole hole": "0.00 0.00 0.00 0.00 0.00 0.00 0.01 0.04 0.09 0.18 0.33 0.47 0.70 1.02 1.30 1.30 1.05 0.96 0.94 0.87 0.83 0.76 0.62 0.53 0.53 0.54 0.50 0.43 0.40 0.38 0.36 0.35 0.35 0.34 0.36 0.39 0.39 0.42 0.39 0.34 0.33", "r²SCAN, half a hole": "0.00 0.00 0.00 0.00 0.00 0.01 0.03 0.06 0.11 0.19 0.24 0.33 0.50 0.74 1.07 1.17 1.07 1.15 1.20 1.16 1.14 1.02 0.82 0.74 0.75 0.74 0.65 0.58 0.54 0.49 0.44 0.43 0.41 0.43 0.46 0.46 0.50 0.47 0.40 0.38 0.37", "LAK, whole hole": "0.00 0.00 0.00 0.00 0.00 0.00 0.01 0.04 0.10 0.20 0.34 0.49 0.73 1.05 1.30 1.25 0.98 0.89 0.90 0.88 0.83 0.72 0.58 0.52 0.52 0.51 0.46 0.40 0.38 0.37 0.34 0.33 0.35 0.35 0.36 0.37 0.39 0.41 0.36 0.32 0.32"}, "peaks_in_eV_(and_Mb)": {"r²SCAN, whole hole": "535.2 (1.35), 546.5 (0.42)", "r²SCAN, half a hole": "535.3 (1.18), 536.9 (1.21), 546.1 (0.50)", "LAK, whole hole": "535.2 (1.33), 546.4 (0.41)"}, "edge_eV": {"r²SCAN, whole hole": 532.74, "r²SCAN, half a hole": 533.07, "LAK, whole hole": 532.68}, "mean_energy_eV": {"r²SCAN, whole hole": 538.81, "r²SCAN, half a hole": 539.26, "LAK, whole hole": 538.75}}, "absorption_with_the_defect": {"cross-section_in_Mb_at_every_0.5_eV_from_528_eV": {"r²SCAN, whole hole": "0.00 0.00 0.00 0.00 0.00 0.00 0.00 0.01 0.08 0.33 0.70 0.89 0.83 0.76 0.79 0.80 0.74 0.69 0.74 0.77 0.79 0.85 0.87 0.73 0.54 0.50 0.56 0.62 0.63 0.63 0.60 0.53 0.47 0.41 0.37 0.34 0.34 0.35 0.35 0.33 0.34", "r²SCAN, half a hole": "0.00 0.00 0.00 0.00 0.00 0.00 0.01 0.04 0.11 0.28 0.50 0.69 0.82 0.85 0.85 0.82 0.75 0.74 0.75 0.72 0.81 1.03 1.14 0.94 0.71 0.68 0.72 0.74 0.75 0.78 0.76 0.71 0.64 0.55 0.46 0.43 0.42 0.42 0.39 0.39 0.41", "LAK, whole hole": "0.00 0.00 0.00 0.00 0.00 0.00 0.00 0.02 0.13 0.45 0.79 0.86 0.76 0.72 0.76 0.76 0.70 0.67 0.72 0.76 0.76 0.82 0.82 0.66 0.50 0.50 0.55 0.60 0.62 0.60 0.57 0.54 0.48 0.41 0.37 0.34 0.33 0.34 0.33 0.30 0.32"}, "peaks_in_eV_(and_Mb)": {"r²SCAN, whole hole": "533.6 (0.89), 535.3 (0.80), 538.8 (0.88), 541.9 (0.63)", "r²SCAN, half a hole": "535.1 (0.85), 538.9 (1.14), 542.6 (0.78)", "LAK, whole hole": "533.3 (0.86), 535.3 (0.77), 538.7 (0.84), 541.9 (0.62)"}, "edge_eV": {"r²SCAN, whole hole": 532.38, "r²SCAN, half a hole": 532.43, "LAK, whole hole": 532.22}, "mean_energy_eV": {"r²SCAN, whole hole": 539.06, "r²SCAN, half a hole": 539.52, "LAK, whole hole": 538.99}}, "change_from_the_perfect_film_eV": {"edge": {"r²SCAN, whole hole": -0.35, "r²SCAN, half a hole": -0.63, "LAK, whole hole": -0.46}, "mean energy": {"r²SCAN, whole hole": 0.25, "r²SCAN, half a hole": 0.26, "LAK, whole hole": 0.24}}, "run_times": ["r²SCAN ground state, with core levels and field gradients, in VASP, 2 runs (167 to 168 atoms): 573 to 765 s each on 16 vCPUs (AMD EPYC).", "r²SCAN single point with a core hole, and its absorption at that density, in VASP, 2 runs (167 to 168 atoms): 2,016 to 3,109 s each on 16 vCPUs (AMD EPYC, Intel Xeon).", "r²SCAN single point with half a core hole, and its absorption at that density, in VASP, 2 runs (167 to 168 atoms): 1,811 to 2,089 s each on 16 vCPUs (AMD EPYC).", "LAK single point with a core hole, and its absorption at that density, in VASP, 2 runs (167 to 168 atoms): 2,446 to 2,559 s each on 16 vCPUs (AMD EPYC).", "LAK ground state, with core levels and field gradients, in VASP, 2 runs (167 to 168 atoms): 772 to 967 s each on 16 vCPUs (AMD EPYC, Intel Xeon)."]}